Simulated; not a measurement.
{"formula": "K2SrCdBiSb", "space_group": "Pmc2_1", "property": "Mössbauer parameters", "of": {"nucleus": "121Sb"}, "method": {"name": "r²SCAN+rVV10", "program": "dft", "known_error": "In our tests its isomer shifts missed 16 measured ones by 0.5 mm/s on average, and its quadrupole couplings missed 83 measured ones of various elements, three of them Sb's, by 10% in the median."}, "notes": ["The parameters are for atoms at rest. Velocities are for the γ ray of 37.13 keV. The coupling is eQVzz, for the ground level's tabulated quadrupole moment Q of −543 mb (Stone, IAEA, INDC(NDS)-0833, 2021).", "The isomer shift is against InSb, from the density at the nucleus by a straight line that is fitted to the measured shifts of 16 sites. In our tests that line put InSb itself at +0.47 mm/s, and not at zero. How well it ranks similar crystals hasn't been tested.", "Spin–orbit coupling is left out, which can move the gradients at and beside Bi and Sb. In our tests it moved some heavy elements' by next to nothing, and Bi's in Bi₂Se₃ by over half.", "Where the asymmetry is near 1, the signs and Vzz's axis say little.", "The remaining notes are on the crystal's structure and ground state.", "The ground state's two gaps alone don't show whether spin–orbit coupling has inverted the bands.", "Without spin–orbit coupling, the gap in r²SCAN+rVV10 of a compound of Pb, Bi or Po can be far wider than the real one, as it is in PbTe and Bi₂Te₃.", "With spin–orbit coupling a gap in r²SCAN+rVV10 is usually too narrow, unless the bands are inverted, so it needn't be nearer the real one than the gap without."], "values": {"sites": {"Sb": {"isomer_shift_mm_per_s": 0.82, "quadrupole_coupling_mm_per_s": 8.3, "Vzz_1e21_V_per_m2": -18.9, "asymmetry": 0.82, "Vzz_axis": "at 89° to its shortest bond (to Cd)"}}}, "structure": {"cell": {"a": 4.98, "b": 9.884, "c": 8.285}, "sites": [["K", "2a", 0, 0.1587, 0], ["K", "2b", 0.5, 0.0754, 0.3212], ["Sr", "2a", 0, 0.4545, 0.3492], ["Cd", "2b", 0.5, 0.3208, 0.6917], ["Bi", "2b", 0.5, 0.3866, 0.0641], ["Sb", "2a", 0, 0.1846, 0.5939]], "relaxed_in": "r²SCAN+rVV10", "starting_structure": "a calculated one from the Open Quantum Materials Database"}, "ground_state": {"method": "r²SCAN+rVV10", "program": "dft", "energy_above_hull_meV_per_atom": 5, "magnetic_order": "none"}, "notes_on_the_results": {"notes": ["By Löwdin's projections, Sb's valence shell holds 1.72 s and 4.56 p electrons, of which the p orbital along the axis of Vzz holds 1.62 electrons, and the two across it 1.47 each on average. These counts move charge from anions to cations, so they compare only between sites with like neighbours, and to about 0.03 electron. In our tests an imbalance of under 0.2 electron followed the gradient poorly. In a few test crystals an s electron was worth about −19 mm/s of shift, and a p electron +1."]}, "run_times": {"this_property": ["r²SCAN+rVV10 single point with electric field gradients (12 atoms, 108 k-points): 66 s on 4 vCPUs (Intel Xeon).", "r²SCAN+rVV10 single point (12 atoms, 108 k-points): 1.7 min on 4 vCPUs (Intel Xeon).", "Together these used 11 vCPU-minutes."]}}